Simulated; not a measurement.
{"formula": "Rb2UO2S2", "space_group": "C2/m", "property": "electric field gradients and quadrupole couplings", "method": {"name": "r²SCAN+rVV10", "program": "dft", "known_error": "In our tests on 74 crystals, 83 quadrupole couplings of various elements lay typically 10% from the measured ones, and within 25% four times in five, though small ones can be far off."}, "notes": ["The gradients are for atoms at rest. Vzz is the tensor's principal value of largest size. A coupling is the size of eQVzz/h, for the isotope's tabulated quadrupole moment Q (Stone, IAEA, INDC(NDS)-0833, 2021). The gradients are calculated with harder PAW data than usual, which can change the gradients at elements other than U by about a tenth.", "Spin–orbit coupling is left out, which can move the gradients at and beside U. In our tests it moved some heavy elements' by next to nothing, and Bi's in Bi₂Se₃ by over half.", "The remaining notes are on the crystal's structure and ground state.", "The gap in r²SCAN+rVV10 is typically 20 to 30% too narrow, by our tests.", "With spin–orbit coupling a gap in r²SCAN+rVV10 is usually too narrow, so it needn't be nearer the real one than the gap without."], "structure": {"cell": {"a": 12.857, "b": 4.084, "c": 7.525, "beta": 119.93}, "sites": [["Rb", "4i", 0.1761, 0, 0.6936], ["U", "2a", 0, 0, 0], ["O", "4i", 0.1575, 0, 0.0668], ["S", "4i", 0.456, 0, 0.7323]], "relaxed_in": "r²SCAN+rVV10", "starting_structure": "a guess, made by putting other elements into another crystal's structure, and relaxing or resizing it with learned potentials"}, "values": {"sites": {"Rb": {"Vzz_1e21_V_per_m2": -1.2, "asymmetry": 0.41, "isotope": "87Rb", "quadrupole_coupling_size_MHz": 3.86, "highest_NQR_line_MHz": 1.98}, "U": {"Vzz_1e21_V_per_m2": 49.6, "asymmetry": 0.66, "Vzz_axis": "towards a neighbouring O"}, "O": {"Vzz_1e21_V_per_m2": 0.92, "asymmetry": 0.76, "isotope": "17O", "quadrupole_coupling_size_MHz": 0.572, "highest_NQR_line_MHz": 0.157}, "S": {"Vzz_1e21_V_per_m2": -4.94, "asymmetry": 0.07, "isotope": "33S", "quadrupole_coupling_size_MHz": 8.28, "highest_NQR_line_MHz": 4.15}}}, "ground_state": {"method": "r²SCAN+rVV10", "program": "dft", "energy_above_hull_meV_per_atom": 0, "magnetic_order": "none"}, "run_times": {"this_property": ["r²SCAN+rVV10 single point with electric field gradients (7 atoms, 225 k-points, 800 eV cutoff): 3.0 min on 4 vCPUs (Intel Xeon)."]}}